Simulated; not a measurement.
{"material": "amorphous Ta₀.₆Ge₀.₄O₂.₃ on Ge", "family": "amorphous insulators on silicon, germanium and other cubic channels", "design": {"channel": "Ge", "host": "Ta", "guest": "Ge", "share": 0.4, "nitrogen": 0}, "what": "one periodic stack of amorphous Ta₀.₆Ge₀.₄O₂.₃ and Ge(001), with two interfaces", "formula": "Ta24Ge104O108", "method": "A stack is periodic, with two abrupt interfaces on Ge(001), and has no native oxide, interlayer, hydrogen or fixed charge. The insulator has just enough extra anions to take the electrons of the faces' cut bonds. The insulator was melted and quenched between the faces by the learned potential PET-MAD, with every mass set to 25 u, under restraints that keep the channel whole, its back bonds free of anions, the anions apart and the film unpolarised. Then r²SCAN relaxed it for up to about eight steps at one k-point, with the channel's inner planes held, and lined up the two sides by the potentials at their atoms. The insulator's edges are medians over 6 cells of the glass alone, which PET-MAD quenched and r²SCAN relaxed. They are from PBE0 with 1/ε∞ of exact exchange, in one snapshot of PET-MAD's zero-point and 300 K vibrations. The channel's edges are HSE06's at r²SCAN's lattice, with the valence edge raised as spin–orbit coupling raises r²SCAN's. The code is our DFT code, but for the channel's lattice and spin–orbit shift and the glass's ε∞, which are VASP's.", "check_against_measurements": {"summary": "This method failed its check, against internal photoemission from one group on 12 channels and photoemission from seven groups on silicon. Between channels, a change in the insulator's conduction edge over the channel's valence edge was 0.68 eV off (root mean square), where 0.5 was allowed and predicting no change gives 0.70. A change of insulator was 0.69 eV off for electrons, against 0.64, and 0.87 for holes, against 0.92. Without silica, both were about twice as far off as predicting no change. Against internal photoemission, the conduction edges of insulators other than silica lay 0.5 eV too low on silicon, on average, and 0.5 eV too high on germanium. Barriers for holes were 0.7 eV too high on average, and Al₂O₃'s and HfO₂'s on silicon 0.9 to 2.3 eV too high. Nine of the alloy channels weren't compared, SiGe among them. The channel's gap, which the barrier for electrons subtracts, is unchecked, as are the density, the permittivity and the bonds.", "properties": {}}, "caveats": ["The potential feels no long-range field, and it sets where the ions near the interface end up, and so the interface's dipole. Melting eight pairs again in r²SCAN moved their mean barriers by up to 0.7 eV, and the standard errors leave that out.", "A stack has a gap if r²SCAN gives it over 0.3 eV at its one k-point. The others are averaged in, and the mean is unsound if they are the majority.", "By our own rule, a cell is partly crystallised if its cations' strongest Bragg peak is over half a perfect crystal's. Glassy ones have 0.15 to 0.4 of it, and some lie between.", "The hybrid's gaps of these glasses can miss those of real films by about 2 eV either way. Silica's is 9.9 eV against a measured 8.9 (Afanas'ev and Stesmans, 2000)."], "this_stack": {"electron_barrier_ev": 1.231, "hole_barrier_ev": 4.409, "r2scan_gap_at_one_k_point_ev": 0.957}, "mean_of_all_stacks": {"electron_barrier_ev": 1.838, "hole_barrier_ev": 3.802, "percent_with_a_gap": 90.0}, "partly_crystallised": false, "strongest_bragg_peak_of_the_cations": 0.244, "mean_atom_of_the_channel_faces": {"bonds_to_insulator_anions": 2.188, "bonds_to_insulator_cations": 0.0, "bonds_along_the_face": 0.0, "share_with_under_four_bonds": 0.0}, "largest_force_left_ev_angstrom": 0.112, "quench_ps": 13.8, "structure_from_learned_potential": {"lattice_angstrom": [[11.361, 0.0, 0.0], [0.0, 11.361, 0.0], [0.0, 0.0, 36.671]], "sites_fractional": [["Ge", 0.0075, 0.0147, 0.3873], ["Ge", 0.2207, 0.2314, 0.3913], ["Ge", 0.9772, 0.4892, 0.3804], ["Ge", 0.277, 0.78, 0.3886], ["Ge", 0.4835, 0.9928, 0.387], ["Ge", 0.7836, 0.2772, 0.379], ["Ge", 0.5384, 0.5174, 0.3866], ["Ge", 0.7306, 0.7339, 0.3828], ["Ge", 0.126, 0.3745, 0.3492], ["Ge", 0.3708, 0.1334, 0.351], ["Ge", 0.1246, 0.8742, 0.3505], ["Ge", 0.3798, 0.6251, 0.3526], ["Ge", 0.6319, 0.3806, 0.3448], ["Ge", 0.8833, 0.1262, 0.3448], ["Ge", 0.6199, 0.8786, 0.3479], ["Ge", 0.8685, 0.6269, 0.3443], ["Ge", 0.0065, 0.2525, 0.3083], ["Ge", 0.2493, 0.0024, 0.3114], ["Ge", 0.0024, 0.752, 0.3104], ["Ge", 0.2538, 0.5016, 0.3123], ["Ge", 0.4993, 0.2509, 0.3109], ["Ge", 0.7499, 0.0006, 0.3102], ["Ge", 0.4975, 0.7491, 0.3104], ["Ge", 0.7509, 0.5022, 0.3064], ["Ge", 0.125, 0.125, 0.2711], ["Ge", 0.375, 0.375, 0.2711], ["Ge", 0.125, 0.625, 0.2711], ["Ge", 0.375, 0.875, 0.2711], ["Ge", 0.625, 0.125, 0.2711], ["Ge", 0.875, 0.375, 0.2711], ["Ge", 0.625, 0.625, 0.2711], ["Ge", 0.875, 0.875, 0.2711], ["Ge", 0.0, 0.0, 0.2324], ["Ge", 0.25, 0.25, 0.2324], ["Ge", 0.0, 0.5, 0.2324], ["Ge", 0.25, 0.75, 0.2324], ["Ge", 0.5, 0.0, 0.2324], ["Ge", 0.75, 0.25, 0.2324], ["Ge", 0.5, 0.5, 0.2324], ["Ge", 0.75, 0.75, 0.2324], ["Ge", 0.125, 0.375, 0.1936], ["Ge", 0.375, 0.125, 0.1936], ["Ge", 0.125, 0.875, 0.1936], ["Ge", 0.375, 0.625, 0.1936], ["Ge", 0.625, 0.375, 0.1936], ["Ge", 0.875, 0.125, 0.1936], ["Ge", 0.625, 0.875, 0.1936], ["Ge", 0.875, 0.625, 0.1936], ["Ge", 0.0, 0.25, 0.1549], ["Ge", 0.25, 0.0, 0.1549], ["Ge", 0.0, 0.75, 0.1549], ["Ge", 0.25, 0.5, 0.1549], ["Ge", 0.5, 0.25, 0.1549], ["Ge", 0.75, 0.0, 0.1549], ["Ge", 0.5, 0.75, 0.1549], ["Ge", 0.75, 0.5, 0.1549], ["Ge", 0.125, 0.125, 0.1162], ["Ge", 0.375, 0.375, 0.1162], ["Ge", 0.125, 0.625, 0.1162], ["Ge", 0.375, 0.875, 0.1162], ["Ge", 0.625, 0.125, 0.1162], ["Ge", 0.875, 0.375, 0.1162], ["Ge", 0.625, 0.625, 0.1162], ["Ge", 0.875, 0.875, 0.1162], ["Ge", 0.9984, 0.9984, 0.0784], ["Ge", 0.2571, 0.249, 0.0749], ["Ge", 0.0001, 0.5024, 0.0777], ["Ge", 0.2542, 0.7445, 0.0757], ["Ge", 0.497, 0.0028, 0.0771], ["Ge", 0.7417, 0.2578, 0.0776], ["Ge", 0.5064, 0.499, 0.0747], ["Ge", 0.7477, 0.749, 0.0748], ["Ge", 0.1284, 0.3788, 0.0399], ["Ge", 0.378, 0.1205, 0.0328], ["Ge", 0.1114, 0.8652, 0.0404], ["Ge", 0.3614, 0.6017, 0.035], ["Ge", 0.6083, 0.3529, 0.0325], ["Ge", 0.8612, 0.1175, 0.0449], ["Ge", 0.6122, 0.876, 0.038], ["Ge", 0.8736, 0.6153, 0.0362], ["Ge", 0.9975, 0.2377, 0.0118], ["Ge", 0.2441, 0.9741, 0.0001], ["Ge", 0.0147, 0.727, 0.9977], ["Ge", 0.1968, 0.5006, 0.9869], ["Ge", 0.509, 0.1717, 0.9791], ["Ge", 0.7368, 0.0104, 0.0013], ["Ge", 0.4664, 0.7611, 0.9995], ["Ge", 0.783, 0.4511, 0.9995], ["O", 0.1739, 0.3235, 0.5141], ["Ta", 0.7585, 0.6111, 0.4904], ["Ge", 0.6276, 0.975, 0.834], ["O", 0.9746, 0.7591, 0.9514], ["Ge", 0.1687, 0.5939, 0.438], ["O", 0.4548, 0.8691, 0.7089], ["O", 0.1998, 0.983, 0.9505], ["O", 0.4968, 0.0677, 0.8312], ["O", 0.2445, 0.6671, 0.7799], ["O", 0.1308, 0.9733, 0.5506], ["O", 0.8401, 0.5261, 0.7477], ["O", 0.3583, 0.7849, 0.829], ["O", 0.2551, 0.9959, 0.812], ["O", 0.7167, 0.0992, 0.8191], ["Ta", 0.898, 0.3668, 0.7755], ["O", 0.9097, 0.6456, 0.6059], ["O", 0.5435, 0.7716, 0.9571], ["O", 0.5235, 0.4102, 0.4217], ["Ta", 0.5882, 0.3107, 0.7438], ["O", 0.9228, 0.9624, 0.5727], ["O", 0.9492, 0.9844, 0.4306], ["O", 0.7336, 0.7244, 0.749], ["Ta", 0.2513, 0.3873, 0.4721], ["O", 0.8557, 0.6896, 0.8141], ["O", 0.627, 0.5042, 0.4875], ["O", 0.9486, 0.8859, 0.4981], ["O", 0.6077, 0.7029, 0.8518], ["O", 0.518, 0.2966, 0.7883], ["Ge", 0.3626, 0.9785, 0.726], ["O", 0.7664, 0.3061, 0.7508], ["Ge", 0.0987, 0.336, 0.5552], ["O", 0.45, 0.2883, 0.7145], ["O", 0.0189, 0.2585, 0.9252], ["O", 0.8665, 0.9102, 0.9916], ["O", 0.9623, 0.0097, 0.8311], ["O", 0.1253, 0.6061, 0.8509], ["O", 0.7552, 0.784, 0.9157], ["Ta", 0.3669, 0.1211, 0.8062], ["Ta", 0.5911, 0.7771, 0.7253], ["Ta", 0.0329, 0.1217, 0.6745], ["O", 0.0448, 0.7258, 0.5474], ["O", 0.0228, 0.618, 0.7835], ["Ta", 0.7586, 0.0522, 0.7189], ["O", 0.8681, 0.1096, 0.6837], ["Ta", 0.0211, 0.9388, 0.8736], ["Ta", 0.9243, 0.4006, 0.9305], ["O", 0.7296, 0.4225, 0.6738], ["Ta", 0.2381, 0.8328, 0.7967], ["O", 0.2771, 0.2276, 0.9286], ["O", 0.0812, 0.065, 0.6269], ["O", 0.2376, 0.2605, 0.4391], ["O", 0.3588, 0.2664, 0.8344], ["O", 0.3832, 0.8845, 0.4027], ["Ge", 0.3679, 0.3592, 0.9266], ["O", 0.0454, 0.771, 0.6622], ["Ta", 0.8354, 0.9017, 0.4605], ["Ta", 0.7681, 0.7382, 0.8663], ["O", 0.0863, 0.4791, 0.949], ["O", 0.5988, 0.9578, 0.8821], ["O", 0.6034, 0.2493, 0.4767], ["O", 0.7105, 0.9656, 0.9514], ["O", 0.8019, 0.8216, 0.4153], ["O", 0.5002, 0.6971, 0.762], ["Ta", 0.1375, 0.1483, 0.9327], ["Ta", 0.1619, 0.5456, 0.7542], ["O", 0.2411, 0.6652, 0.9203], ["O", 0.4021, 0.861, 0.9063], ["Ta", 0.0846, 0.8124, 0.7107], ["Ge", 0.0099, 0.8756, 0.542], ["O", 0.3324, 0.8441, 0.9807], ["O", 0.73, 0.0254, 0.4697], ["O", 0.2417, 0.4199, 0.8918], ["O", 0.4831, 0.0401, 0.9508], ["Ta", 0.2869, 0.2605, 0.7198], ["O", 0.8043, 0.497, 0.9531], ["O", 0.078, 0.5322, 0.6471], ["O", 0.4314, 0.0324, 0.7644], ["O", 0.4063, 0.3944, 0.4885], ["O", 0.2651, 0.4292, 0.7385], ["O", 0.8697, 0.4316, 0.8211], ["O", 0.523, 0.0616, 0.429], ["O", 0.759, 0.8831, 0.8412], ["Ta", 0.5631, 0.9159, 0.9292], ["Ta", 0.1457, 0.5416, 0.8994], ["O", 0.259, 0.3432, 0.6694], ["O", 0.0931, 0.1473, 0.9841], ["O", 0.2272, 0.7346, 0.4326], ["O", 0.7351, 0.1839, 0.4139], ["Ta", 0.479, 0.3861, 0.8385], ["O", 0.5708, 0.8651, 0.8025], ["O", 0.1511, 0.5277, 0.4809], ["O", 0.6047, 0.4709, 0.7358], ["O", 0.7399, 0.7742, 0.4816], ["O", 0.9572, 0.7842, 0.7396], ["O", 0.0169, 0.2762, 0.6459], ["O", 0.1631, 0.8591, 0.8877], ["O", 0.491, 0.2908, 0.9497], ["O", 0.142, 0.6449, 0.7146], ["Ge", 0.9576, 0.6066, 0.5626], ["O", 0.455, 0.5387, 0.8204], ["O", 0.8298, 0.6019, 0.5365], ["O", 0.1148, 0.2094, 0.7078], ["O", 0.8573, 0.6295, 0.6808], ["O", 0.6332, 0.1501, 0.7228], ["Ta", 0.7261, 0.5412, 0.7034], ["O", 0.1103, 0.0766, 0.8868], ["Ge", 0.5469, 0.3907, 0.4684], ["O", 0.1278, 0.1088, 0.396], ["O", 0.2317, 0.8765, 0.7424], ["O", 0.4593, 0.4006, 0.889], ["Ge", 0.7752, 0.4279, 0.8596], ["O", 0.9048, 0.3385, 0.9847], ["O", 0.9361, 0.2144, 0.7933], ["O", 0.3241, 0.4629, 0.9602], ["O", 0.6588, 0.1515, 0.9903], ["O", 0.86, 0.5659, 0.4582], ["Ge", 0.861, 0.0851, 0.8049], ["O", 0.0887, 0.8206, 0.8159], ["O", 0.775, 0.5716, 0.8739], ["Ge", 0.9678, 0.642, 0.6497], ["O", 0.6365, 0.6272, 0.4044], ["O", 0.0668, 0.972, 0.6972], ["Ta", 0.4991, 0.7132, 0.8136], ["O", 0.3119, 0.0925, 0.6996], ["O", 0.6906, 0.9122, 0.7063], ["Ge", 0.0428, 0.0628, 0.5808], ["Ta", 0.1375, 0.3807, 0.6399], ["O", 0.8826, 0.3794, 0.3997], ["O", 0.0431, 0.4153, 0.7556], ["O", 0.0202, 0.205, 0.5625], ["Ge", 0.8717, 0.6706, 0.7656], ["O", 0.6074, 0.6662, 0.6894], ["O", 0.048, 0.5938, 0.4087], ["O", 0.2797, 0.2059, 0.767], ["O", 0.6446, 0.3768, 0.841], ["Ge", 0.854, 0.8641, 0.9458], ["O", 0.2718, 0.4832, 0.4262], ["O", 0.1956, 0.3554, 0.5923], ["Ta", 0.2645, 0.8281, 0.9272], ["O", 0.9505, 0.7683, 0.8687], ["O", 0.9233, 0.9613, 0.9133], ["O", 0.8445, 0.0198, 0.7607], ["O", 0.983, 0.4946, 0.892], ["O", 0.0143, 0.4646, 0.5581], ["Ge", 0.0121, 0.6851, 0.8296], ["O", 0.1533, 0.6524, 0.9901], ["O", 0.8182, 0.335, 0.8949], ["Ge", 0.6437, 0.1337, 0.448]]}, "structure_after_r2scan": {"lattice_angstrom": [[11.361, 0.0, 0.0], [0.0, 11.361, 0.0], [0.0, 0.0, 36.671]], "sites_fractional": [["Ge", 0.0061, 0.0167, 0.3882], ["Ge", 0.2184, 0.2238, 0.3901], ["Ge", 0.9771, 0.4899, 0.3801], ["Ge", 0.2764, 0.7816, 0.3895], ["Ge", 0.4796, 0.9891, 0.385], ["Ge", 0.783, 0.2797, 0.3825], ["Ge", 0.5343, 0.5163, 0.387], ["Ge", 0.7244, 0.7277, 0.3826], ["Ge", 0.1263, 0.3732, 0.35], ["Ge", 0.3672, 0.1287, 0.3497], ["Ge", 0.1224, 0.8749, 0.3517], ["Ge", 0.3768, 0.6254, 0.3535], ["Ge", 0.6306, 0.3785, 0.3466], ["Ge", 0.878, 0.1266, 0.3471], ["Ge", 0.6187, 0.8754, 0.3478], ["Ge", 0.8666, 0.6255, 0.3443], ["Ge", 0.0037, 0.2508, 0.3091], ["Ge", 0.2457, 0.9992, 0.3104], ["Ge", 0.0014, 0.7519, 0.3102], ["Ge", 0.253, 0.5006, 0.3119], ["Ge", 0.4986, 0.2501, 0.3107], ["Ge", 0.7493, 0.9999, 0.3101], ["Ge", 0.4956, 0.7468, 0.3101], ["Ge", 0.7485, 0.4992, 0.3066], ["Ge", 0.125, 0.125, 0.2711], ["Ge", 0.375, 0.375, 0.2711], ["Ge", 0.125, 0.625, 0.2711], ["Ge", 0.375, 0.875, 0.2711], ["Ge", 0.625, 0.125, 0.2711], ["Ge", 0.875, 0.375, 0.2711], ["Ge", 0.625, 0.625, 0.2711], ["Ge", 0.875, 0.875, 0.2711], ["Ge", 0.0, 0.0, 0.2324], ["Ge", 0.25, 0.25, 0.2324], ["Ge", 0.0, 0.5, 0.2324], ["Ge", 0.25, 0.75, 0.2324], ["Ge", 0.5, 0.0, 0.2324], ["Ge", 0.75, 0.25, 0.2324], ["Ge", 0.5, 0.5, 0.2324], ["Ge", 0.75, 0.75, 0.2324], ["Ge", 0.125, 0.375, 0.1936], ["Ge", 0.375, 0.125, 0.1936], ["Ge", 0.125, 0.875, 0.1936], ["Ge", 0.375, 0.625, 0.1936], ["Ge", 0.625, 0.375, 0.1936], ["Ge", 0.875, 0.125, 0.1936], ["Ge", 0.625, 0.875, 0.1936], ["Ge", 0.875, 0.625, 0.1936], ["Ge", 0.0, 0.25, 0.1549], ["Ge", 0.25, 0.0, 0.1549], ["Ge", 0.0, 0.75, 0.1549], ["Ge", 0.25, 0.5, 0.1549], ["Ge", 0.5, 0.25, 0.1549], ["Ge", 0.75, 0.0, 0.1549], ["Ge", 0.5, 0.75, 0.1549], ["Ge", 0.75, 0.5, 0.1549], ["Ge", 0.125, 0.125, 0.1162], ["Ge", 0.375, 0.375, 0.1162], ["Ge", 0.125, 0.625, 0.1162], ["Ge", 0.375, 0.875, 0.1162], ["Ge", 0.625, 0.125, 0.1162], ["Ge", 0.875, 0.375, 0.1162], ["Ge", 0.625, 0.625, 0.1162], ["Ge", 0.875, 0.875, 0.1162], ["Ge", 0.9988, 0.9989, 0.0795], ["Ge", 0.2568, 0.2488, 0.076], ["Ge", 0.0009, 0.5016, 0.0784], ["Ge", 0.2551, 0.7447, 0.0763], ["Ge", 0.495, 0.0042, 0.0778], ["Ge", 0.7421, 0.2561, 0.078], ["Ge", 0.5064, 0.4976, 0.075], ["Ge", 0.7475, 0.749, 0.0759], ["Ge", 0.1291, 0.3777, 0.0407], ["Ge", 0.377, 0.1232, 0.0333], ["Ge", 0.1124, 0.8665, 0.0417], ["Ge", 0.3646, 0.6032, 0.0354], ["Ge", 0.6089, 0.3537, 0.0329], ["Ge", 0.8605, 0.1148, 0.0453], ["Ge", 0.6125, 0.877, 0.0398], ["Ge", 0.874, 0.6167, 0.0376], ["Ge", 0.9957, 0.2386, 0.0146], ["Ge", 0.2459, 0.9736, 0.0028], ["Ge", 0.0169, 0.7267, 0.001], ["Ge", 0.2104, 0.5041, 0.9917], ["Ge", 0.5191, 0.1881, 0.9847], ["Ge", 0.7368, 0.005, 0.0028], ["Ge", 0.4696, 0.7636, 0.0022], ["Ge", 0.7826, 0.4536, 0.0027], ["O", 0.1592, 0.3178, 0.5097], ["Ta", 0.7477, 0.609, 0.4892], ["Ge", 0.6355, 0.9745, 0.838], ["O", 0.9842, 0.7597, 0.9541], ["Ge", 0.1609, 0.5981, 0.4377], ["O", 0.4598, 0.8588, 0.7066], ["O", 0.1994, 0.9835, 0.9535], ["O", 0.5063, 0.068, 0.8302], ["O", 0.2566, 0.6604, 0.7796], ["O", 0.1239, 0.9628, 0.5487], ["O", 0.8525, 0.517, 0.7504], ["O", 0.3639, 0.7806, 0.8304], ["O", 0.2701, 0.9946, 0.8097], ["O", 0.7293, 0.0963, 0.824], ["Ta", 0.912, 0.3589, 0.7799], ["O", 0.8959, 0.6271, 0.6056], ["O", 0.5445, 0.7768, 0.9594], ["O", 0.5119, 0.4086, 0.4222], ["Ta", 0.6031, 0.3136, 0.7425], ["O", 0.9173, 0.9569, 0.5724], ["O", 0.9388, 0.9811, 0.4305], ["O", 0.7391, 0.7034, 0.7474], ["Ta", 0.2461, 0.3885, 0.4693], ["O", 0.8644, 0.6914, 0.8149], ["O", 0.621, 0.4966, 0.4875], ["O", 0.9389, 0.8754, 0.4975], ["O", 0.6084, 0.7074, 0.8571], ["O", 0.5259, 0.281, 0.7866], ["Ge", 0.3679, 0.9704, 0.7238], ["O", 0.7772, 0.2986, 0.7575], ["Ge", 0.0896, 0.3299, 0.551], ["O", 0.4612, 0.2929, 0.714], ["O", 0.0204, 0.2637, 0.9297], ["O", 0.8631, 0.8964, 0.9951], ["O", 0.9709, 0.9985, 0.832], ["O", 0.1306, 0.604, 0.8533], ["O", 0.7703, 0.7683, 0.9183], ["Ta", 0.3829, 0.1219, 0.8027], ["Ta", 0.5923, 0.7695, 0.7251], ["Ta", 0.0406, 0.1122, 0.6722], ["O", 0.0328, 0.7189, 0.5499], ["O", 0.0321, 0.6183, 0.7839], ["Ta", 0.7673, 0.0449, 0.7202], ["O", 0.879, 0.0984, 0.6851], ["Ta", 0.0226, 0.9382, 0.8771], ["Ta", 0.9281, 0.4076, 0.9343], ["O", 0.6907, 0.3844, 0.694], ["Ta", 0.2505, 0.8322, 0.7957], ["O", 0.2769, 0.2277, 0.9326], ["O", 0.0834, 0.0609, 0.6238], ["O", 0.2519, 0.2618, 0.4367], ["O", 0.3622, 0.2634, 0.8318], ["O", 0.3823, 0.8849, 0.4049], ["Ge", 0.3699, 0.3576, 0.9277], ["O", 0.0171, 0.7527, 0.6639], ["Ta", 0.8247, 0.8988, 0.4595], ["Ta", 0.7759, 0.7321, 0.8689], ["O", 0.0907, 0.4827, 0.9524], ["O", 0.599, 0.9686, 0.8855], ["O", 0.5791, 0.2416, 0.4784], ["O", 0.7144, 0.9573, 0.9528], ["O", 0.7925, 0.815, 0.4161], ["O", 0.507, 0.7048, 0.7643], ["Ta", 0.1361, 0.1507, 0.9361], ["Ta", 0.1727, 0.5418, 0.7542], ["O", 0.2412, 0.6676, 0.924], ["O", 0.4025, 0.8645, 0.9092], ["Ta", 0.0807, 0.8012, 0.7087], ["Ge", 0.0, 0.8676, 0.5406], ["O", 0.3322, 0.8434, 0.9835], ["O", 0.7178, 0.0216, 0.469], ["O", 0.2436, 0.4192, 0.8953], ["O", 0.4886, 0.0435, 0.9577], ["Ta", 0.2992, 0.2565, 0.7158], ["O", 0.8058, 0.5009, 0.9563], ["O", 0.0798, 0.5239, 0.646], ["O", 0.442, 0.0227, 0.7616], ["O", 0.3961, 0.4021, 0.4893], ["O", 0.269, 0.4261, 0.7347], ["O", 0.8798, 0.4249, 0.8248], ["O", 0.525, 0.0729, 0.4237], ["O", 0.7639, 0.8813, 0.8471], ["Ta", 0.5588, 0.9242, 0.9325], ["Ta", 0.1483, 0.5425, 0.903], ["O", 0.2622, 0.334, 0.6655], ["O", 0.0892, 0.1444, 0.987], ["O", 0.2242, 0.737, 0.4336], ["O", 0.7446, 0.2133, 0.4243], ["Ta", 0.4872, 0.3785, 0.8377], ["O", 0.5802, 0.8634, 0.8066], ["O", 0.1497, 0.531, 0.4808], ["O", 0.6165, 0.478, 0.7512], ["O", 0.7283, 0.7722, 0.4824], ["O", 0.958, 0.7822, 0.7402], ["O", 0.0222, 0.2707, 0.646], ["O", 0.1655, 0.8619, 0.8899], ["O", 0.4956, 0.2896, 0.9493], ["O", 0.1453, 0.6426, 0.7147], ["Ge", 0.9431, 0.5977, 0.561], ["O", 0.4698, 0.5351, 0.8218], ["O", 0.8131, 0.5974, 0.5367], ["O", 0.1256, 0.1953, 0.7057], ["O", 0.8493, 0.5774, 0.6789], ["O", 0.6469, 0.1464, 0.7246], ["Ta", 0.722, 0.5295, 0.7116], ["O", 0.1051, 0.0791, 0.8902], ["Ge", 0.5359, 0.3866, 0.4685], ["O", 0.1166, 0.1147, 0.4029], ["O", 0.2414, 0.872, 0.7413], ["O", 0.4583, 0.3911, 0.8876], ["Ge", 0.7787, 0.4185, 0.8617], ["O", 0.903, 0.3416, 0.988], ["O", 0.9511, 0.2083, 0.7985], ["O", 0.3314, 0.4608, 0.9622], ["O", 0.669, 0.1493, 0.9911], ["O", 0.8591, 0.5676, 0.46], ["Ge", 0.8703, 0.0806, 0.8075], ["O", 0.1035, 0.8163, 0.8154], ["O", 0.7711, 0.5646, 0.873], ["Ge", 0.9571, 0.618, 0.6485], ["O", 0.633, 0.6233, 0.4066], ["O", 0.0809, 0.9594, 0.6932], ["Ta", 0.5077, 0.712, 0.8172], ["O", 0.3287, 0.0888, 0.697], ["O", 0.6968, 0.9023, 0.7103], ["Ge", 0.0386, 0.0565, 0.5778], ["Ta", 0.1407, 0.3736, 0.636], ["O", 0.8847, 0.3829, 0.4011], ["O", 0.0582, 0.4099, 0.761], ["O", 0.0122, 0.1993, 0.561], ["Ge", 0.8805, 0.6642, 0.767], ["O", 0.6053, 0.6453, 0.6928], ["O", 0.0375, 0.5987, 0.4098], ["O", 0.2911, 0.2035, 0.7631], ["O", 0.6519, 0.3605, 0.8425], ["Ge", 0.8577, 0.8576, 0.9487], ["O", 0.2584, 0.484, 0.4241], ["O", 0.1904, 0.3452, 0.5878], ["Ta", 0.2652, 0.8306, 0.9303], ["O", 0.9587, 0.7656, 0.8699], ["O", 0.9238, 0.9579, 0.9166], ["O", 0.8501, 0.0202, 0.763], ["O", 0.9836, 0.5033, 0.8957], ["O", 0.0034, 0.4559, 0.5595], ["Ge", 0.0229, 0.6853, 0.8305], ["O", 0.1548, 0.6523, 0.9951], ["O", 0.8233, 0.3361, 0.8987], ["Ge", 0.6384, 0.1373, 0.448]]}, "definitions": "The barrier for holes is the channel's valence edge less the insulator's, and that for electrons is the insulator's conduction edge less the channel's. By our own rule, the glass's valence edge passes over one filled level for every 20 anions, which in oxides usually puts it 0.2 to 0.7 eV under the highest, and with nitrogen can put it further. Its conduction edge passes over up to as many empty levels that are spread over fewer than ten atoms.", "run_times": ["r²SCAN and HSE06 on the channel's crystal in our DFT code (8 atoms): 44 s on 16 vCPUs (Intel Xeon).", "melt, quench and vibrations of the glass with PET-MAD, 6 runs (99 atoms): 1,919 to 2,270 s each on 4 vCPUs (AMD EPYC).", "r²SCAN relaxation of the glass in our DFT code, 6 runs (99 atoms): 188 to 647 s each on 16 vCPUs (AMD EPYC, Intel Xeon).", "levels of the glass in our DFT code, once with HSE06 and twice with dielectric-dependent PBE0, 6 runs (99 atoms): 262 to 554 s each on 16 vCPUs (AMD EPYC, Intel Xeon).", "melt and quench of the insulator on the channel with PET-MAD, 10 runs (236 atoms): 739 to 1,341 s each on 16 vCPUs (AMD EPYC, Intel Xeon).", "r²SCAN relaxation of the stack in our DFT code, 10 runs (236 atoms): 302 to 1,204 s each on 16 vCPUs (AMD EPYC, Intel Xeon)."]}